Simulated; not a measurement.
{"formula": "IrPd3", "space_group": "I4/mmm", "property": "relaxed structure and formation energy", "method": {"name": "r²SCAN", "program": "our DFT code", "known_error": "On alloys and other crystals with few anions or none in our tests, it missed measured formation enthalpies by 0.05 eV per atom and volumes by 1.5% on average. Its competing phases and elements may have used any of our builds. Put on one zero, their energies agreed within 0.13 meV per atom in nine of ten, but about one magnetic run in fifty ended in another state."}, "notes": ["A learned potential took the relaxation's first steps, and DFT finished it. No distortion of lower symmetry was looked for, except any that an order of spins or orbitals brings, so the crystal may be unstable against one.", "The values with spin–orbit coupling rest on a further run, with no atom moved. All the others leave it out. In our tests on six compounds, our DFT code and VASP differed by 0.01 eV per atom on average in the coupling's effect on the formation energy.", "The hull is built from a list of measured and predicted phases of these elements, in the same method. Most of those were relaxed by a learned potential and then loosely by DFT, which in a few left the potential's cell as it was.", "In our tests the cohesive energies of 22 transition metals missed by 0.4 eV per atom on average, and a compound carries its elements' errors in proportion.", "The states at the Fermi level are averaged over about 0.1 eV.", "A label such as Pd1 counts that element's sites, in the structure's order.", "The formation energy is relative to fcc Ir and fcc Pd (ferromagnetic in r²SCAN, unlike the real metal; the moments lower that metal by about 10 meV per Pd atom).", "The relaxed crystal is itself among the listed phases, one from the Materials Project."], "caution": "Some of these results are doubtful; see the notes after them.", "values": {"formation_energy_eV_per_atom": 0.153, "energy_above_hull_meV_per_atom": 153, "cohesive_energy_eV_per_atom": 4.7, "band_gap_eV": 0.0, "states_at_fermi_level_per_eV_per_atom": 1.47, "unenhanced_sommerfeld_coefficient_mJ_per_K2_per_mol_of_atoms": 3.46, "density_g_per_cm3": 14.51, "volume_Å3_per_atom": 14.63, "magnetic_order": "none", "formation_energy_with_spin_orbit_eV_per_atom": 0.127, "band_gap_with_spin_orbit_eV": 0.0, "states_at_fermi_level_with_spin_orbit_per_eV_per_atom": 1.32, "dimensions_of_bonding": 3, "is_polar": false, "nearest_neighbours_Å": {"Ir–Pd": 2.74, "Pd–Pd": 2.74}, "neighbours": {"Ir": "12 Pd (8 at 2.74 and 4 at 2.76 Å) [cuboctahedron]", "Pd1": "8 Pd at 2.74 Å and 4 Ir at 2.76 Å [cuboctahedron]", "Pd2": "4 Ir at 2.74 Å and 8 Pd (4 at 2.74 and 4 at 2.76 Å) [cuboctahedron]"}, "shortest_distances_of_other_pairs_Å": {"Ir–Ir": 3.91}, "lowest_mixture_of_other_formulas": [{"formula": "Pd", "share_of_atoms": 0.75}, {"formula": "Ir", "share_of_atoms": 0.25}], "energy_above_that_mixture_meV_per_atom": 153}, "structure": {"cell": {"a": 3.906, "c": 7.675}, "sites": [["Ir", "2a", 0, 0, 0], ["Pd", "2b", 0, 0, 0.5], ["Pd", "4d", 0, 0.5, 0.25]], "relaxed_in": "r²SCAN", "before_relaxation": {"source": "a calculated one from the Materials Project", "space_group": "I4/mmm", "cell": {"a": 3.939, "c": 7.786}, "sites": [["Ir", "2a", 0, 0, 0], ["Pd", "2b", 0, 0, 0.5], ["Pd", "4d", 0, 0.5, 0.25]]}}, "notes_on_the_results": {"notes": ["Learned potentials relaxed some other structures of this formula and put them higher, and DFT didn't calculate them, so one may still be lower. The nearest is in space group Pm-3m, and is estimated to lie about 15 meV per atom higher.", "No lower state came from starting with parallel or opposed spins."]}, "run_times": {"relaxation_and_ground_state": ["The learned potential PET-MAD, first guess at the structure, which DFT may not use (4 atoms): 13 s on 4 vCPUs (Intel Xeon).", "Our DFT code, r²SCAN single point, 14 runs: from 5 s (4 atoms, 600 k-points, light settings) to 31 s (8 atoms, 300 k-points, spin-polarised, light settings) on 4 vCPUs (Intel Xeon), summing to 3.7 min.", "Our DFT code, r²SCAN relaxation (4 atoms, 800 k-points, 4 steps): 9 s on 4 vCPUs (Intel Xeon).", "Our DFT code, r²SCAN relaxation (4 atoms, 3,456 k-points, 5 steps): 14 s on 16 vCPUs (Intel Xeon).", "Our DFT code, r²SCAN single point with band energies (4 atoms, 800 k-points, bands at 301 k-points): 14 s on 4 vCPUs (Intel Xeon).", "Our DFT code, r²SCAN single point with density of states (4 atoms, 15×15×15 k-mesh): 27 s on 4 vCPUs (Intel Xeon).", "Our DFT code, r²SCAN+SOC single point with density of states (4 atoms, 15×15×15 k-mesh): 9 s on 16 vCPUs (AMD EPYC).", "Together these used 25 vCPU-minutes."]}}